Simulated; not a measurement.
{"formula": "Hg2GeSe4", "space_group": "I-4", "property": "band gap", "method": {"name": "HSE06, without phonons or spin–orbit coupling, but for the values that name the coupling", "program": "dft", "known_error": "In our tests on 150 semiconductors to which it gave 1 to 4 eV, HSE06 missed the measured gap by 0.3 eV on average, and was up to about 1 eV too narrow in ionic ones."}, "notes": ["The change that spin–orbit coupling makes to the gap is from HSE06 made self-consistent with it.", "In our tests on 16 gaps under 4 eV, HSE06 with the coupling was 0.2 eV narrower than measured on average, and it can be 1 eV narrower in an ionic crystal."], "values": {"band_gap_eV": 1.24, "gap_type": "direct", "valence_top_at": "Γ", "conduction_bottom_at": "Γ", "least_direct_gap_eV": 1.24, "band_gap_with_spin_orbit_eV": 1.11, "least_direct_gap_with_spin_orbit_eV": 1.11}, "measured": ["The measured optical gap is 1.17 eV, at an unstated temperature, by diffuse reflectance, taken here to be of the form with space group I-4 (Guo et al.).", "A measured optical gap includes the effect of vibrations, which usually narrow it, by as much as 1 eV in the widest gaps. The exciton's binding lowers it too, and only some calculations include that. It can lie above a calculated one where the gap is indirect or forbidden, or where it is read from a Tauc plot, which depends on the kind of transition that is assumed.", "Measured: band gap 1.17 eV (low-temperature tetragonal)."], "structure": {"cell": {"a": 5.723, "c": 11.285}, "sites": [["Hg", "2a", 0, 0, 0], ["Hg", "2c", 0, 0.5, 0.25], ["Ge", "2b", 0, 0, 0.5], ["Se", "8g", 0.1909, 0.2611, 0.632]], "relaxed_in": "r²SCAN+rVV10", "starting_structure": "a measured one from the Crystallography Open Database"}, "ground_state": {"method": "r²SCAN+rVV10", "program": "dft", "energy_above_hull_meV_per_atom": 0, "band_gap_eV": 0.77, "band_gap_with_spin_orbit_eV": 0.66, "magnetic_order": "none"}, "notes_on_the_results": {"notes": ["The remaining notes are on the crystal's structure and ground state.", "An estimate puts this formula's other structure higher. It rests on a stored DFT result in the DFT code's r²SCAN, shifted by a fit to the scale of the DFT code's r²SCAN+rVV10. Only the shift depends on a structure that a learned potential relaxed."]}, "run_times": {"this_property": ["HSE06 single point with band energies (7 atoms, 75 k-points, bands at 3 k-points): 23 s on 16 vCPUs (AMD EPYC).", "HSE06 single point (7 atoms, 16 k-points): 4 s on 16 vCPUs (AMD EPYC).", "HSE06+SOC single point (7 atoms, 16 k-points): 23 s on 16 vCPUs (AMD EPYC).", "Together these used 13 vCPU-minutes."]}}